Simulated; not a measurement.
{"formula": "Rb2NaPaS4", "space_group": "P2/m", "property": "spin–orbit splittings at the band edges", "method": {"name": "r²SCAN with spin–orbit coupling", "program": "dft", "known_error": "In our tests on 11 semiconductors with no atom heavier than tellurium, r²SCAN's split-off energies were typically 5% under the measured ones (in Carrier and Wei, arXiv:cond-mat/0403409), while its gaps are usually too narrow, and its spin splittings have had only one test against measurement (Sakano et al., arXiv:1205.3005)."}, "notes": ["The bands, and so the gap, were made self-consistent with spin–orbit coupling, with no atom moved.", "The crystal has an inversion, which with time reversal keeps every level twofold, so no band's spins are split.", "Coordinates of k are in the reciprocal axes of the conventional cell.", "The remaining notes are on the crystal's structure and ground state.", "Few compounds of Pa have been made, so a missing competing phase is likelier than usual.", "The gap in r²SCAN+rVV10 is typically 20 to 30% too narrow, by our tests.", "With spin–orbit coupling a gap in r²SCAN+rVV10 is usually too narrow, so it needn't be nearer the real one than the gap without."], "structure": {"cell": {"a": 7.056, "b": 4.163, "c": 7.88, "beta": 107.2}, "sites": [["Rb", "1a", 0, 0, 0], ["Rb", "1e", 0.5, 0.5, 0], ["Na", "1f", 0, 0.5, 0.5], ["Pa", "1g", 0.5, 0, 0.5], ["S", "2m", 0.2666, 0, 0.6941], ["S", "2n", 0.2883, 0.5, 0.309]], "relaxed_in": "r²SCAN+rVV10", "starting_structure": "a calculated one from the Alexandria database"}, "values": {"r²SCAN_gap_without_the_coupling_eV": 1.86, "r²SCAN_gap_with_the_coupling_eV": 1.62, "valence_top_at": "zone-boundary point k = (0.5, 0, −0.5)", "conduction_bottom_at": "zone-boundary point k = (0.5, 0.5, 0)", "valence_spin_splitting_meV": 0, "valence_spin_splitting_coefficient_α_eV_Å": 0, "conduction_spin_splitting_meV": 0, "conduction_spin_splitting_coefficient_α_eV_Å": 0}, "ground_state": {"method": "r²SCAN+rVV10", "program": "dft", "energy_above_hull_meV_per_atom": 20, "magnetic_order": "none"}, "notes_on_the_results": {"notes": ["Without the coupling, the conduction edge at the zone-boundary point k = (0.5, 0.5, 0) has three levels within 253 meV. With it, the second pair of levels there lies 435 meV higher than the first, and the third 673 meV higher. The closest fit to one threefold level has a split-off energy of 521 meV. That doesn't count as a value, since they may be unrelated f levels of Pa.", "Without the coupling, the valence edge isn't a threefold level that lies clear of the other bands, so it gets no split-off energy."]}, "run_times": {"this_property": ["r²SCAN single point, 2 runs (8 atoms): 6 s (48 k-points) and 15 s (168 k-points) on 4 vCPUs.", "r²SCAN single point with band energies, 3 runs (8 atoms, 48 k-points): from 6 s (bands at 10 k-points) to 17 s (bands at 99 k-points) on 4 vCPUs, summing to 35 s.", "r²SCAN+SOC single point with band energies (8 atoms, 48 k-points, with a search for the band edges over many further k-points): 10 s on 16 vCPUs (Intel Xeon).", "Together these used 6.4 vCPU-minutes."]}}